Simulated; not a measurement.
{"formula": "K6HBr5", "space_group": "C2/m", "property": "relaxed structure and formation energy", "method": {"name": "r²SCAN+rVV10", "program": "dft"}, "notes": ["A learned potential took the relaxation's first steps, and DFT finished it. No distortion of lower symmetry was looked for, except any that an order of spins or orbitals brings, so the crystal may be unstable against one.", "The hull is built from a list of measured and predicted phases of these elements, in the same method. Most of those were relaxed by a learned potential and then loosely by DFT, which in a few left the potential's cell as it was.", "A label such as K1 counts that element's sites, in the structure's order.", "The formation energy is relative to bcc K, H₂ molecules and solid Br₂.", "Our list of phases has no other structure of this formula, so none was compared.", "The gap in r²SCAN+rVV10 is typically 20 to 30% too narrow, by our tests."], "structure": {"cell": {"a": 7.888, "b": 13.649, "c": 7.876, "beta": 109.56}, "sites": [["K", "4i", 0.2343, 0, 0.7591], ["K", "8j", 0.2373, 0.1577, 0.2393], ["H", "2a", 0, 0, 0], ["Br", "2d", 0, 0.5, 0.5], ["Br", "4g", 0, 0.334, 0], ["Br", "4h", 0, 0.1715, 0.5]], "relaxed_in": "r²SCAN+rVV10", "before_relaxation": {"source": "a calculated one from the Alexandria database", "space_group": "C2/m", "cell": {"a": 8.055, "b": 13.949, "c": 8.042, "beta": 109.54}, "sites": [["K", "4i", 0.234, 0, 0.7616], ["K", "8j", 0.2384, 0.1579, 0.2409], ["H", "2a", 0, 0, 0], ["Br", "2d", 0, 0.5, 0.5], ["Br", "4g", 0, 0.3335, 0], ["Br", "4h", 0, 0.1691, 0.5]]}}, "values": {"formation_energy_eV_per_atom": -1.683, "energy_above_hull_meV_per_atom": 18, "cohesive_energy_eV_per_atom": 2.96, "band_gap_eV": 4.24, "gap_is_direct": false, "least_direct_gap_eV": 4.38, "density_g_per_cm3": 2.64, "volume_Å3_per_atom": 33.29, "magnetic_order": "none", "dimensions_of_bonding": 3, "is_polar": false, "nearest_neighbours_Å": {"K–H": 3.05, "K–Br": 3.21}, "neighbours": {"K1": "1 H at 3.06 Å and 5 Br (2 at 3.23, 2 at 3.25 and 1 at 3.38 Å) [KHBr₅ octahedron, uneven bonds, angles 87 to 93°]", "K2": "1 H at 3.05 Å and 5 Br (2 at 3.21, 2 at 3.24 and 1 at 3.33 Å) [KHBr₅ octahedron, uneven bonds, angles 87 to 94°]", "H": "6 K (4 at 3.05 and 2 at 3.06 Å)", "Br1": "6 K (4 at 3.21 and 2 at 3.38 Å)", "Br2": "6 K (2 at 3.23 and 4 at 3.24 Å)", "Br3": "6 K (2 at 3.21, 2 at 3.25 and 2 at 3.33 Å)"}, "lowest_mixture_of_other_formulas": [{"formula": "KBr", "space_group": "Fm-3m", "share_of_atoms": 0.833, "formation_energy_eV_per_atom": -1.979, "structure_is_from": "the Materials Project"}, {"formula": "KH", "space_group": "Fm-3m", "share_of_atoms": 0.167, "formation_energy_eV_per_atom": -0.309, "structure_is_from": "the Materials Project"}], "energy_above_that_mixture_meV_per_atom": 18}, "notes_on_the_results": {"notes": ["The relaxed crystal is itself among the listed phases, one from Alexandria.", "No moments survive from a start with parallel spins.", "The band gap is indirect, from a point near k = (0.52, 0, 0.15) to Γ. The least direct gap lies at Γ. Here k is in the reciprocal axes of the conventional cell."], "on_the_method": {"known_error": "On compounds with a large volume per atom in our tests, it missed measured formation enthalpies by 0.06 eV per atom and volumes by 1.7% on average. Its competing phases and elements may have used any of our builds. Put on one zero, their energies agreed within 0.13 meV per atom in nine of ten, but about one magnetic run in fifty ended in another state."}}, "run_times": {"relaxation_and_ground_state": ["The learned potential PET-MAD, first guess at the structure, which DFT may not use (12 atoms): 14 s on 4 vCPUs (AMD EPYC).", "r²SCAN+rVV10 single point (12 atoms, 3×3×3 k-mesh, spin-polarised): 12 s on 4 vCPUs (Intel Xeon).", "r²SCAN+rVV10 relaxation, 2 runs (12 atoms): 7 s (3×3×3 k-mesh, 5 steps) and 9 s (96 k-points, 2 steps) on 16 vCPUs (Intel Xeon).", "r²SCAN+rVV10 single point with band energies, 2 runs (12 atoms, 3×3×3 k-mesh): 11 s (bands at 81 k-points) and 11 s (bands at 38 k-points) on 16 vCPUs (Intel Xeon).", "Together these used 12 vCPU-minutes."]}}